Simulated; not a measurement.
{"formula": "La7Ir2Sn2", "space_group": "Imm2", "property": "Mössbauer parameters", "of": {"nucleus": "193Ir"}, "method": {"name": "r²SCAN", "program": "dft", "known_error": "These runs use the DFT code's usual PAW data, as the ground state did."}, "notes": ["The hyperfine field rests on the calculated magnetic order, leaves out its orbital and dipolar parts, which can be as large, and isn't given as a value. It has hardly been tested at this nucleus, and may be several times off.", "Spin–orbit coupling is left out, which can move the gradients at and beside Ir and Sn. In our tests it moved some heavy elements' by next to nothing, and Bi's in Bi₂Se₃ by over half.", "The gradients are those of the magnetic state, whose order, uneven filling of the orbitals or slight distortion can give a site a gradient or an asymmetry that the structure's symmetry forbids."], "caution": "The crystal's structure or ground state is in some doubt; see the notes after the results.", "structure": {"cell": {"a": 4.521, "b": 15.117, "c": 10.04}, "sites": [["La", "2a", 0, 0, 0], ["La", "4d", 0, 0.1013, 0.4101], ["La", "4d", 0, 0.33, 0.6504], ["La", "4d", 0, 0.3775, 0.2222], ["Ir", "2a", 0, 0, 0.6719], ["Ir", "2b", 0, 0.5, 0.7253], ["Sn", "4d", 0, 0.2286, 0.9377]], "relaxed_in": "r²SCAN", "starting_structure": "a calculated one from the Alexandria database"}, "values": {"sites": {"Ir1": {"isomer_shift_mm_per_s": 2.94, "quadrupole_splitting_mm_per_s": -2.17, "Vzz_1e21_V_per_m2": -14.0, "asymmetry": 0.19, "Vzz_axis": "along c (towards a neighbouring La)", "contact_hyperfine_field_T": null}, "Ir2": {"isomer_shift_mm_per_s": 2.8, "quadrupole_splitting_mm_per_s": 7.41, "Vzz_1e21_V_per_m2": 47.4, "asymmetry": 0.28, "Vzz_axis": "along b", "contact_hyperfine_field_T": null}}, "mean_isomer_shift_mm_per_s": 2.87}, "ground_state": {"method": "r²SCAN", "program": "dft", "energy_above_hull_meV_per_atom": 96, "magnetic_order": "ferromagnetic"}, "notes_on_the_results": {"notes": ["The parameters are for atoms at rest. Velocities are for the γ ray of 73 keV. The splitting has the sign of eQVzz, for the ground level's tabulated quadrupole moment Q of +751 mb (Stone, IAEA, INDC(NDS)-0833, 2021). A site's number counts its element's sites in the structure's order.", "At Ir1 the calculation gives a contact hyperfine field of −11.3 T, counted as positive along the crystal's net spin moment.", "At Ir2 the calculation gives a contact hyperfine field of −5.8 T, counted as positive along the crystal's net spin moment.", "By Löwdin's projections in the DFT code, Ir1's d orbitals hold 8.10 electrons, and dxy + dx²−y² − (dxz + dyz)/2 − dz² is +0.03, with z along the axis of Vzz; Ir2's d orbitals hold 8.04 electrons, and dxy + dx²−y² − (dxz + dyz)/2 − dz² is +0.09, with z along the axis of Vzz. These counts move charge from anions to cations, so they compare only between sites with like neighbours, and to about 0.03 electron. A positive imbalance makes Vzz more positive, but uneven p orbitals, which aren't counted, often outweigh it.", "The isomer shift is against Ir metal, from the density at the nucleus by a straight line that is fitted to the measured shifts of 7 sites. So few sites make the known error itself unsure, and five of them are complex ions, which we calculated in salts of our own choice.", "The remaining notes are on the crystal's structure and ground state.", "DFT often gives a metal weak moments that the real one lacks, so this one's may not be real."]}, "run_times": {"this_property": ["r²SCAN single point with electric field gradients (11 atoms, 675 k-points, spin-polarised): 11 min on 16 vCPUs (Intel Xeon).", "r²SCAN single point with electric field gradients on a coarser k-mesh as a check (11 atoms, 288 k-points, spin-polarised): 5.9 min on 4 vCPUs (Intel Xeon).", "r²SCAN single point (11 atoms, 288 k-points, spin-polarised): 16 min on 16 vCPUs (Intel Xeon).", "Together these used 7.6 vCPU-hours."]}}